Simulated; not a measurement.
{"formula": "DyRu2Si2", "space_group": "I4/mmm", "property": "relaxed structure and formation energy", "method": {"name": "r²SCAN", "program": "our DFT code", "known_error": "On compounds of trivalent lanthanides with 4f in the core in our tests, it missed measured volumes by 1.5% and five formation enthalpies by 0.1 eV per atom on average. Its competing phases and elements may have used one too. Put on one zero, their energies agreed within 0.13 meV per atom in nine of ten, but about one magnetic run in fifty ended in another state."}, "notes": ["A learned potential took the relaxation's first steps, and DFT finished it. No distortion of lower symmetry was looked for, except any that an order of spins or orbitals brings, so the crystal may be unstable against one.", "The hull is built from a list of measured and predicted phases of these elements, in the same method. Most of those were relaxed by a learned potential and then loosely by DFT, which in a few left the potential's cell as it was.", "The states at the Fermi level are averaged over about 0.1 eV.", "The formation energy is relative to hcp Dy (taken without spin, though weak 5d moments would lower it by about 20 meV per atom), hcp Ru and diamond Si.", "Our list of phases has no other structure of this formula, so none was compared.", "Dy is calculated as trivalent, with its 4f electrons held in the core, so their moment and levels are left out. Its PAW file is pslibrary's, regenerated with an added f projector that was set by agreement with VASP.", "Holding 4f in the core leaves false steps in formation energy from one lanthanide to the next. The energy above the hull mostly cancels these steps. A frozen 4f shell overstates the lanthanides' contraction. In our r²SCAN tests against measured cells, insulators' volumes were typically 2% too large with Pr or Nd and 1 to 2% too small with Dy to Tm, against 0.5% too large with Y, La or Lu."], "structure": {"cell": {"a": 4.162, "c": 9.508}, "sites": [["Dy", "2a", 0, 0, 0], ["Ru", "4d", 0, 0.5, 0.25], ["Si", "4e", 0, 0, 0.3675]], "relaxed_in": "r²SCAN", "before_relaxation": {"source": "a measured one from the Crystallography Open Database", "space_group": "I4/mmm", "cell": {"a": 4.131, "c": 9.4}, "sites": [["Dy", "2a", 0, 0, 0], ["Ru", "4d", 0, 0.5, 0.25], ["Si", "4e", 0, 0, 0.354]]}}, "values": {"formation_energy_eV_per_atom": -0.979, "energy_above_hull_meV_per_atom": 0, "band_gap_eV": 0.0, "states_at_fermi_level_per_eV_per_atom": 0.42, "unenhanced_sommerfeld_coefficient_mJ_per_K2_per_mol_of_atoms": 0.98, "density_g_per_cm3": 8.49, "volume_Å3_per_atom": 16.47, "magnetic_order_without_4f_moments": "none", "dimensions_of_bonding": 3, "is_polar": false, "nearest_neighbours_Å": {"Ru–Si": 2.36, "Dy–Ru": 3.16}, "neighbours": {"Dy": "8 Ru at 3.16 Å and 8 Si at 3.20 Å [2 more Si at 3.49 Å]", "Ru": "4 Si at 2.36 Å, 4 Ru at 2.94 Å and 4 Dy at 3.16 Å", "Si": "4 Ru at 2.36 Å, 1 Si at 2.52 Å and 4 Dy at 3.20 Å [1 more Dy at 3.49 Å]"}, "lowest_mixture_of_other_formulas": [{"formula": "DyRu3Si2", "space_group": "P6/mmm", "share_of_atoms": 0.48, "formation_energy_eV_per_atom": -0.701, "structure_is_by_analogy": true}, {"formula": "Dy2Ru3Si5", "space_group": "P4/mnc", "share_of_atoms": 0.4, "formation_energy_eV_per_atom": -0.908, "structure_is_by_analogy": true}, {"formula": "DyRuSi", "space_group": "P4/nmm", "share_of_atoms": 0.12, "formation_energy_eV_per_atom": -0.901, "structure_is_by_analogy": true}], "energy_above_that_mixture_meV_per_atom": -171}, "measured": ["Measured at an unlisted temperature: a = 4.131 Å and c = 9.400 Å (Blaise et al., Journal of Magnetism and Magnetic Materials 135, 171, 1994; COD 1527149). The relaxed volume is 2.7% larger. In the measured cell, the relaxed fractional coordinates put every atom within 0.13 Å of its measured place. One Si atom's nearest Si in the measured crystal lies at 2.74 Å, and in the relaxed one those two lie 2.52 Å apart. Either the calculation or the measurement may be at fault, since published coordinates are often much less sure than the cell.", "The measured magnetic order of its Dy atoms is antiferromagnetic, in a long-period commensurate pattern, from magnetisation, specific heat and resistivity, on a single crystal and a polycrystal, at low temperature (Andreani et al., Journal of Physics: Condensed Matter, 1995). The calculation holds the 4f electrons of Dy in the core, and so leaves out their moments.", "The measured Néel temperature of its Dy atoms is 29 K, from magnetisation, specific heat and resistivity, on a single crystal and a polycrystal (Andreani et al., Journal of Physics: Condensed Matter, 1995). The calculation holds the 4f electrons of Dy in the core, and so leaves out their moments.", "A real order can be non-collinear, or repeat over a longer distance than any of the few arrangements that are calculated.", "Measured: volume 16.04 Å³/atom (diffraction)."], "notes_on_the_results": {"notes": ["The relaxed crystal is itself among the listed phases, one from the Materials Project, and the Materials Project or the COD lists a sample in its space group.", "No lower state came from starting with parallel or opposed spins."]}, "run_times": {"relaxation_and_ground_state": ["Our DFT code, r²SCAN single point, 13 runs: from 6 s (5 atoms, 400 k-points, light settings) to 14 s (10 atoms, 216 k-points, spin-polarised, light settings) on 4 vCPUs (AMD EPYC), summing to 1.9 min.", "Our DFT code, r²SCAN relaxation (5 atoms, 512 k-points, 5 steps): 12 s on 4 vCPUs (AMD EPYC).", "Our DFT code, r²SCAN single point with band energies (5 atoms, 512 k-points, bands at 284 k-points): 13 s on 4 vCPUs (AMD EPYC).", "Together these used 9.1 vCPU-minutes."]}}